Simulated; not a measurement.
{"title": "SbH₂* → SbH* + H*, at the two atoms of one dimer (Ge–SbH₂ and Ge–H) on Si(001)-2×1, with its top layer of Ge", "sort": "decomposition of an adsorbed fragment", "process": "epitaxy on Si from the vapour, or its doping, pretreatment or contamination", "equation": "SbH₂* → SbH* + H*", "surface": "Si(001)-2×1, with its top layer of Ge: rows of dimers, eight to a cell. It is clean but for the reacting site. The site is the two atoms of one dimer (Ge and Ge), of which the first bears SbH₂ and the second H. In the equation, * marks a group on the surface.", "series": [{"series": "decomposition of an adsorbed fragment, as the reaction changes (crystal: Si; face: (001)-2×1; cover of the other sites: none; site: the two atoms of one dimer; other atom's group: H; top layers: with its top layer of Ge)", "what_changes": "the reaction", "here": "SbH₂* → SbH* + H*, at the two atoms of one dimer (Ge–SbH₂ and Ge–H)"}, {"series": "decomposition of an adsorbed fragment, as the top layers change (reaction: SbH₂* → SbH* + H*; crystal: Si; face: (001)-2×1; cover of the other sites: none; site: the two atoms of one dimer; other atom's group: H)", "what_changes": "the top layers", "here": "with its top layer of Ge, at the two atoms of one dimer (Ge–SbH₂ and Ge–H)"}], "method": {"slab": "The slab has 7 atomic layers, and was built at the bulk's r²SCAN+rVV10 lattice constants. Its lowest two layers are held, as is the underside's ending of H. The top's reconstruction and cover were chosen, and weren't tested against others. For this record DFT relaxed all but the 64 held atoms of the slab's 148 (Ge₁₆Si₉₆SbH₃₅), in a periodic cell of 15.37 by 15.37 Å at 90° (2.36 nm²) that is 25 Å high. Any DFT that went into making the slab beforehand, as for its lattice constants, was done in our DFT code, another plane-wave PAW code.", "dft": "Plane-wave PAW DFT in VASP 6.6.1, with a cutoff of 500 eV, the single k-point (0.25, 0.25), Gaussian smearing of 0.02 eV and a dipole correction. The PAW datasets are VASP's Ge_d, H_GW, Sb_GW and Si, whose projectors are applied in real space on slabs. Structures were converged on r²SCAN+rVV10's own forces, to 0.03 eV/Å unless a doubt says otherwise, by our optimiser, in which a learned potential only chooses the next point, or for some of this step's minima by a preconditioned L-BFGS on DFT's forces alone. Each energy is then a single point from a fresh start, with its total moment held at a whole number. Where a closed shell on a slab had orbitals that polarise easily, or a narrow gap, a start with opposed moments was tried too, and a triplet if that won, if the gap was narrow or, in r²SCAN+rVV10, if one atom had filled and empty levels close together. A molecule with a small gap was tried at other total moments. Other methods began from r²SCAN+rVV10's moments, and on a slab kept an open shell's total. The lowest state is given, and that search can miss a lower one. The values in HSE06-D3(BJ), rev-vdW-DF2 and RPBE are such single points on r²SCAN+rVV10's structures, and not those methods' own minima or saddles. RPBE has no dispersion term, so can put a state that dispersion binds, as it does a large adsorbed molecule, far too high. The values on a finer k-mesh are single points on the same structures. Short launches in RPBE start each run, seed its spins, and print the charges of r²SCAN+rVV10's orbitals, which they then hold still. Their energies and forces, of which VASP can warn, aren't used.", "search": "Paths were searched with the potential PET-MAD (PET-MAD-S 1.6, learned from r²SCAN without spin), with D3(BJ) added. From 13 choices of reacting atoms it relaxed 112 poses with the bonds half made, tried to climb from 16 of them to saddles, and drove the bonds from 10 other starts, and found 11 paths, repeats included. The choices were of these sorts: the group's H moves to a surface Ge atom that is two bonds from its site, and its Sb atom bonds to a surface Ge atom that is bonded to its site; the group's H moves to a surface Ge atom that is two bonds from its site, and its Sb atom bonds to a surface Ge atom that is two bonds from its site; the group's H moves to a surface Ge atom that is two bonds from its site, and its Sb atom bonds to a surface Ge atom that is three or more bonds from its site; the group's H moves to a surface Ge atom that is three or more bonds from its site, and its Sb atom bonds to a surface Ge atom that is bonded to its site; the group's H moves to a surface Ge atom that is three or more bonds from its site, and its Sb atom bonds to a surface Ge atom that is two bonds from its site; the group's H moves to a surface Ge atom that is three or more bonds from its site, and its Sb atom bonds to a surface Ge atom that is three or more bonds from its site. 2 of the lowest paths were then tried in DFT. A path, or another reaction altogether, may exist.", "zero_point_terms": "They are harmonic, from the vibrations of 12 atoms at and around the reacting bonds, with all the others held. Each is for r²SCAN+rVV10's own states, and needn't suit a method whose value is between others. DFT's are from central differences of 0.03 Å, which soften the turning of an X–H, so that a free H₂'s or HF's reads up to about 200i cm⁻¹. "}, "known_errors": ["This sort of step missed our check against measurements. Against a barrier that we estimated from the measured lifetime of SiH₃ on Si(001) and an assumed prefactor, with zero-point terms added and the lowest of our mechanisms, r²SCAN+rVV10 was 0.34 eV too low (36% of its size). On the same structures the error was 0.34 eV (37%) in HSE06-D3(BJ), 0.53 eV (56%) in rev-vdW-DF2, 0.40 eV (43%) in RPBE. These checks, and any counts of repeated searches, are from calculations in our DFT code, another code. On our DFT code's structures for 81 cases, VASP's barriers and energies differed from that code's by a mean 0.016 eV in r²SCAN+rVV10 (1.4% of their mean size), by 0.009 eV or less in HSE06-D3(BJ) and RPBE (under 1%), and by 0.031 eV in rev-vdW-DF2 (3%). In the 38 quickest of 64 cases that were repeated whole, r²SCAN+rVV10's values differed by a median 0.013 eV (1%). But three of those searches ended with another path or site, and had values up to fourfold, or 1.5 eV, apart.", "In 94 random steps of this kind, a second search with two to four times the tries found a path more than 0.1 eV lower, or one with no barrier, in 6, where barriers averaged 1.0 eV. Six slower ones hadn't ended, and neither search can find a mechanism that wasn't among its routes.", "In our DFT code, a finer k-mesh moved barriers and reaction energies by under 0.01 eV on average (under 1%), and by 0.17 eV at most.", "Energies are electronic ones, extrapolated to no smearing, with no zero-point, thermal or entropy terms and no spin–orbit coupling. They hold for this slab and coverage, and the slab's size wasn't varied for this case."], "doubts": ["Some of these results are doubtful; see the notes after them."], "reacting_bonds": {"where_the_product's_search_began": "the group's H moves to a surface Ge atom that is two bonds from its site, and its Sb atom bonds to a surface Ge atom that is two bonds from its site", "bonds_to_form": ["H147–Ge15", "Sb146–Ge7"], "bonds_to_break": ["Sb146–H147"]}, "outcome": "No path for this step was found, so the barrier is unknown. One search ended thus: “The search hadn't ended after 306 DFT calculations.” The surface after the step is the product that the potential put first, relaxed by DFT. The lowest product found is another.", "values": [{"quantity": "barrier", "definition": "No path was found.", "eV": null}, {"quantity": "reaction energy", "definition": "The energy of the surface after the step less that of the surface before the step. It's negative where the step releases energy.", "eV": {"r²SCAN+rVV10": -0.57, "HSE06-D3(BJ)": -0.49, "rev-vdW-DF2": -0.24, "RPBE": -0.11, "r²SCAN+rVV10 on a finer k-mesh": -0.58}, "agreement": "The slab's 3 methods with dispersion agree on the sign, and span 0.33 eV, or 58% of r²SCAN+rVV10's value. RPBE, without dispersion, has the same sign as r²SCAN+rVV10.", "zero_point_term_to_add_eV": {"r²SCAN+rVV10": 0.04}}, {"quantity": "reaction energy to the lowest product found", "definition": "The same equation's energy, to the lowest product of a separate search over sites and conformers, which was built by rule and relaxed by DFT. No path to that product was calculated. This case's series take this value. Its route or site, before it relaxed: the group's Sb atom bridges to a Ge atom of the next dimer along the row, and what it loses takes that dimer's other atom. In it Ge15 is bonded to Si27, Si31, Ge16 and Sb146; Ge16 is bonded to H147, Si28, Si32 and Ge15; Sb146 is bonded to H148, Ge11 and Ge15; H147 is bonded to Ge16.", "eV": {"r²SCAN+rVV10": -0.86, "HSE06-D3(BJ)": -0.82, "rev-vdW-DF2": -0.71, "RPBE": -0.58, "r²SCAN+rVV10 on a finer k-mesh": -0.86}, "agreement": "The slab's 3 methods with dispersion agree on the sign, and span 0.15 eV, or 17% of r²SCAN+rVV10's value. RPBE, without dispersion, has the same sign as r²SCAN+rVV10."}], "notes": ["HSE06-D3(BJ)'s exact exchange is on VASP's coarser grid (PRECFOCK = Fast). "], "states": {"about": "All of these are r²SCAN+rVV10's, unless a key names another method. An atom's number is its place in the cell, and a bonded neighbour is any atom within about 1.3 times the sum of the covalent radii, which at a saddle can be a mere contact. Energies count from the surface before the step, with any arriving gas far away. Stiff vibrations are the harmonic ones above 1300 cm⁻¹, of the atoms around the reacting bonds alone. An atom's moment is that within its Voronoi cell. A slab's gap and edges are those of the whole thin slab at its k-points, surface states and underside included, so they aren't the material's own. Those points omit Γ, so they can overstate even the slab's gap, and serve only to compare states. The dipole is the whole cell's, and is positive where its positive end is on top. Bader's charges are left out where their basins were doubtful, and on a slab with covalent bonds between like atoms, where their signs can mislead. Hirshfeld's are on another scale, and are usually several times smaller. ", "in_order": [{"state": "the surface before the step", "is": "a minimum", "energy_eV": 0.0, "lengths_Å": {"H147–Ge15": 4.02, "Sb146–Ge7": 4.88, "Sb146–H147": 1.72}, "stiff_vibrations_per_cm": [1878, 1933], "bonded_neighbours_Å": {"Ge7": "Si19 2.37, Si23 2.37, Ge8 2.50", "Ge15": "Si31 2.37, Si27 2.37, Ge16 2.50", "Sb146": "H147 1.72, H148 1.73, Ge11 2.65", "H147": "Sb146 1.72"}, "hirshfeld_charges_e": {"Ge7": 0.1, "Ge15": 0.11, "Sb146": 0.18, "H147": -0.07}, "gap_eV": {"r²SCAN+rVV10": 0.89, "HSE06-D3(BJ)": 1.28}, "band_edges_from_the_vacuum_eV": {"r²SCAN+rVV10": {"highest_filled": -5.28, "lowest_empty": -4.39}, "HSE06-D3(BJ)": {"highest_filled": -5.42, "lowest_empty": -4.14}}, "dipole_e_Å": 0.03}, {"state": "the surface after the step", "is": "a minimum", "energy_eV": -0.57, "lengths_Å": {"H147–Ge15": 1.54, "Sb146–Ge7": 2.75, "Sb146–H147": 5.82}, "stiff_vibrations_per_cm": [1877, 2064], "bonded_neighbours_Å": {"Ge7": "Si23 2.37, Si19 2.44, Ge8 2.52, Sb146 2.75", "Ge15": "H147 1.54, Si27 2.39, Si31 2.39, Ge16 2.51", "Sb146": "H148 1.73, Ge11 2.74, Ge7 2.75", "H147": "Ge15 1.54"}, "hirshfeld_charges_e": {"Ge7": -0.01, "Ge15": 0.05, "Sb146": 0.15, "H147": -0.06}, "moments_muB": {"cell": 0.0, "Ge8": 0.57, "Ge16": -0.57}, "gap_eV": {"r²SCAN+rVV10": 0.82, "HSE06-D3(BJ)": 1.16}, "band_edges_from_the_vacuum_eV": {"r²SCAN+rVV10": {"highest_filled": -5.16, "lowest_empty": -4.35}, "HSE06-D3(BJ)": {"highest_filled": -5.27, "lowest_empty": -4.11}}, "dipole_e_Å": 0.07}]}, "structures": {"about": "Positions in Å of the reacting groups and the atoms that hold them, with the vacuum along +z. The slab is periodic in its plane, so two bonded atoms may be printed a cell apart. The minima and saddles are r²SCAN+rVV10's.", "the surface before the step": "Ge7 8.69 3.80 14.62; Ge8 11.07 3.85 15.39; Ge11 8.41 7.69 15.03; Ge15 8.69 11.57 14.63; Ge16 11.07 11.52 15.40; Si19 7.77 1.79 13.79; Si23 7.78 5.80 13.71; Si27 7.78 9.58 13.71; Si31 7.76 13.58 13.80; Sb146 7.08 7.54 17.31; H147 7.10 9.25 17.51; H148 5.60 7.66 16.42", "the surface after the step": "Ge7 8.26 3.99 15.01; Ge8 10.77 3.90 14.99; Ge11 8.33 7.51 15.02; Ge15 8.28 11.55 15.04; Ge16 10.79 11.52 15.03; Si19 7.74 1.88 13.91; Si23 7.85 5.77 13.48; Si27 7.73 9.56 13.85; Si31 7.76 13.55 13.82; Sb146 7.50 5.77 16.96; H147 7.78 11.56 16.49; H148 5.92 5.80 16.26"}, "notes_on_the_results": {"doubts": ["A further relaxation, which began with an unpaired electron on each lone dangling bond, lowered the surface after the step by 0.17 eV in r²SCAN+rVV10, and the values use that form. The way to it wasn't calculated, and any other state with two such bonds may be too high by about as much."]}, "run_times": ["relaxations with the learned potential PET-MAD and D3(BJ) (148 atoms): 82 s on 8 vCPUs (AMD EPYC).", "r²SCAN+rVV10 relaxation in VASP, with the learned potential PET-MAD choosing the steps, 5 runs (148 to 150 atoms): 969 to 5,096 s each on 32 vCPUs (AMD EPYC, Intel Xeon).", "r²SCAN+rVV10 single point in VASP, after a rough start in RPBE, 12 runs (148 atoms): 2,269 to 27,218 s each on 32 vCPUs (AMD EPYC, Intel Xeon).", "search for the step's paths with the learned potential PET-MAD and D3(BJ) (148 atoms): 2,624 s on 16 vCPUs (AMD EPYC).", "r²SCAN+rVV10 search for saddles and their ends in VASP, with the learned potential PET-MAD choosing the steps (148 atoms): 86,668 s on 32 vCPUs (AMD EPYC).", "search for the lowest product with the learned potential PET-MAD and D3(BJ) (148 atoms): 548 s on 16 vCPUs (AMD EPYC).", "rev-vdW-DF2 single point in VASP, after a rough start in RPBE, 2 runs (148 atoms): 1,068 to 1,118 s each on 16 vCPUs (AMD EPYC, Intel Xeon).", "RPBE single point in VASP, after a rough start in RPBE, 2 runs (148 atoms): 746 to 830 s each on 16 vCPUs (AMD EPYC, Intel Xeon).", "HSE06-D3(BJ) single point in VASP, after a rough start in RPBE, 3 runs (148 atoms): 2,839 to 7,648 s each on 32 vCPUs (AMD EPYC, Intel Xeon).", "a run of VASP that needed more memory, 3 runs (148 atoms): 1,147 to 4,860 s each on 32 vCPUs (AMD EPYC, Intel Xeon).", "rev-vdW-DF2 single point in VASP, after a rough start in RPBE (148 atoms): 550 s on 32 vCPUs (AMD EPYC).", "RPBE single point in VASP, after a rough start in RPBE (148 atoms): 611 s on 32 vCPUs (AMD EPYC).", "r²SCAN+rVV10 force constants by finite differences in VASP, 2 runs (148 atoms): 11,989 to 20,741 s each on 32 vCPUs (AMD EPYC).", "r²SCAN+rVV10 relaxation in VASP, by a preconditioned L-BFGS, 6 runs (148 to 150 atoms): 1,873 to 5,568 s each on 32 vCPUs (AMD EPYC, Intel Xeon)."]}